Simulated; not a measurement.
{"formula": "ZnBeO2", "space_group": "I-42d", "property": "phonon spectrum", "method": {"name": "harmonic phonons by finite displacements in r²SCAN", "program": "The DFT code for the forces and phonopy 4.13 for the interpolation, with our own scripts for the force constants and sums", "known_error": "In our tests of r²SCAN on insulators without moments, the highest optical frequency at Γ, without any longitudinal shift, was typically 1.3% from the measured one (91 crystals) and the entropy at 298 K 1.2% (62), with nine in ten within about 6 and 4%, but one soft polar mode was 30% too low."}, "notes": ["The force constants are from frozen waves at 10 distinct wavevectors, on a superlattice that is at least 12 Å across.", "The LO–TO splitting is from Born charges and ε∞ found by perturbation theory with r²SCAN.", "The optical frequencies at Γ are without the shift of the longitudinal modes.", "The sums over the modes are given whether or not the crystal survives to each temperature, and leave out anharmonicity and thermal expansion.", "An instability between the calculated wavevectors could be missed, as could a weak one to a uniform strain.", "The Debye temperature is that of a Debye spectrum with the same mean frequency, and can lie far from the usual one, which rests on the sound waves.", "The dispersion's lines are in the reciprocal axes of the conventional cell, and run from Γ up to the wave that doubles the primitive cell. A point with * is interpolated, which is least sure for the lowest branches, and can make a real mode imaginary. At ζ = 0 the longitudinal modes have their shift for that direction.", "Wavevectors q are in the reciprocal axes of the conventional cell.", "The remaining notes are on the crystal's structure and ground state.", "The gap in r²SCAN is typically 20 to 30% too narrow, by our tests."], "structure": {"cell": {"a": 4.256, "c": 7.915}, "sites": [["Zn", "4a", 0, 0, 0], ["Be", "4b", 0, 0, 0.5], ["O", "8d", 0.312, 0.25, 0.125]], "relaxed_in": "r²SCAN", "starting_structure": "a calculated one from the Materials Project"}, "values": {"has_imaginary_modes": false, "highest_frequency_cm-1": 903, "optical_frequencies_at_gamma_cm-1": [174, 174, 190, 242, 337, 337, 479, 479, 550, 550, 566, 567, 571, 578, 644, 662, 662, 675, 710, 710, 722], "highest_longitudinal_frequency_at_gamma_cm-1": 903, "frequencies_at_zone_boundary_cm-1": {"q = (1/2, 1/2, 0)": [114, 114, 146, 146, 173, 173, 345, 345, 420, 420, 460, 460, 491, 491, 550, 550, 636, 636, 675, 675, 732, 732, 786, 786], "q = (1/2, 0, 1/2)": [115, 136, 150, 183, 187, 206, 314, 361, 420, 430, 440, 457, 500, 524, 567, 571, 594, 629, 672, 676, 716, 732, 754, 864], "q = (0, 0, 1)": [126, 126, 164, 164, 165, 165, 374, 374, 413, 413, 465, 465, 493, 493, 522, 522, 634, 634, 661, 661, 759, 759, 827, 827]}, "dispersion_cm-1": {"(ζ, 0, 0)": {"ζ = 0": [0, 0, 0, 174, 174, 190, 242, 337, 384, 479, 482, 550, 558, 566, 567, 571, 578, 644, 662, 668, 675, 710, 722, 902], "ζ = 1/4*": [79, 88, 135, 169, 172, 195, 273, 344, 369, 463, 466, 507, 536, 561, 574, 585, 585, 624, 670, 676, 683, 719, 730, 890], "ζ = 1/2": [112, 136, 144, 178, 202, 212, 324, 360, 368, 422, 455, 491, 507, 547, 557, 567, 582, 613, 666, 679, 709, 744, 766, 861], "ζ = 3/4*": [120, 138, 144, 170, 182, 194, 350, 377, 396, 422, 465, 484, 489, 506, 535, 538, 595, 625, 662, 670, 742, 780, 806, 823], "ζ = 1": [126, 126, 164, 164, 165, 165, 374, 374, 413, 413, 465, 465, 493, 493, 522, 522, 634, 634, 661, 661, 759, 759, 827, 827]}, "(ζ, ζ, 0)": {"ζ = 0": [0, 0, 0, 174, 174, 190, 242, 337, 384, 479, 482, 550, 558, 566, 567, 571, 578, 644, 662, 668, 675, 710, 722, 902], "ζ = 1/8*": [49, 67, 108, 168, 174, 193, 259, 342, 372, 472, 472, 525, 527, 569, 575, 577, 596, 634, 672, 674, 676, 709, 726, 895], "ζ = 1/4": [93, 111, 150, 162, 183, 196, 298, 353, 361, 453, 455, 488, 500, 561, 564, 577, 619, 630, 673, 678, 696, 714, 736, 871], "ζ = 3/8*": [115, 115, 154, 156, 173, 181, 330, 356, 388, 438, 456, 460, 478, 532, 548, 569, 632, 632, 674, 677, 718, 733, 749, 831], "ζ = 1/2": [114, 114, 146, 146, 173, 173, 345, 345, 420, 420, 460, 460, 491, 491, 550, 550, 636, 636, 675, 675, 732, 732, 786, 786]}, "(0, 0, ζ)": {"ζ = 0": [0, 0, 0, 174, 174, 190, 290, 337, 337, 479, 479, 550, 550, 566, 571, 578, 591, 644, 662, 662, 710, 710, 722, 871], "ζ = 1/4*": [52, 52, 67, 171, 171, 188, 295, 341, 341, 479, 479, 540, 540, 556, 557, 573, 603, 632, 662, 662, 718, 718, 740, 868], "ζ = 1/2": [95, 95, 121, 165, 165, 181, 314, 353, 353, 476, 476, 518, 518, 534, 539, 540, 619, 630, 662, 662, 736, 736, 772, 860], "ζ = 3/4*": [120, 120, 151, 163, 163, 173, 355, 367, 367, 470, 470, 477, 499, 499, 526, 527, 629, 634, 661, 661, 753, 753, 802, 846], "ζ = 1": [126, 126, 164, 164, 165, 165, 374, 374, 413, 413, 465, 465, 493, 493, 522, 522, 634, 634, 661, 661, 759, 759, 827, 827]}}, "density_of_states": {"bin_width_cm-1": 50, "percent_of_modes": [0, 2, 11, 12, 1, 1, 4, 6, 5, 12, 6, 10, 6, 9, 7, 5, 2, 2, 0]}, "mean_frequency_cm-1": 464, "mean_frequency_by_element_cm-1": {"Zn": 195, "Be": 649, "O": 506}, "debye_temperature_of_the_mean_frequency_K": 890, "widest_gap_cm-1": 30, "branch_groups": [{"branches": 6, "range_cm-1": [0, 212], "kinetic_energy_percent": {"Zn": 85, "O": 12}}, {"branches": 12, "range_cm-1": [242, 644], "kinetic_energy_percent": {"O": 80, "Be": 13}}, {"branches": 6, "range_cm-1": [661, 903], "kinetic_energy_percent": {"Be": 72, "O": 28}}], "zero_point_energy_meV_per_atom": 86.3, "vibrational_free_energy_meV_per_atom": {"50 K": 86, "100 K": 85, "200 K": 80, "298 K": 68, "600 K": 1, "1000 K": -140}, "vibrational_entropy_J_per_K_mol_atoms": {"50 K": 0.6, "100 K": 2.9, "200 K": 8.4, "298 K": 14.1, "600 K": 27.8, "1000 K": 39.6}, "isochoric_heat_capacity_J_per_K_mol_atoms": {"50 K": 1.7, "100 K": 5.1, "200 K": 11.6, "298 K": 16.4, "600 K": 22.1, "1000 K": 23.9}, "isochoric_specific_heat_at_298_K_J_per_g_K": 0.617, "mean_on_site_force_constant_N_per_m": {"Zn": 195, "Be": 238, "O": 263}, "rms_displacement_along_one_axis_at_298_K_Å": {"Zn": 0.073, "Be": 0.071, "O": 0.067}, "rms_displacement_along_one_axis_at_0_K_Å": {"Zn": 0.04, "Be": 0.058, "O": 0.05}, "rms_displacement_by_axis_at_298_K_Å": {"Zn": {"c": 0.08, "perpendicular to c": 0.07}, "Be": {"c": 0.073, "perpendicular to c": 0.07}, "O": {"c": 0.07, "perpendicular to c": 0.066}}}, "ground_state": {"method": "r²SCAN", "program": "dft", "energy_above_hull_meV_per_atom": 43, "magnetic_order": "none"}, "notes_on_the_results": {"notes": ["The zone's boundary is listed only where a wave doubles the cell. The softest mode there has 88% of its kinetic energy on Zn and 11% on O. Zn moves furthest."]}, "run_times": {"this_property": ["r²SCAN single point, 34 runs: from 6 s (8 atoms, 256 k-points) to 2.0 min (32 atoms, 64 k-points) on 4 vCPUs, summing to 12 min.", "r²SCAN single point, 35 runs (32 atoms, 64 k-points): 6 to 27 s each on 16 vCPUs, summing to 7.0 min.", "r²SCAN DFPT permittivity and Born charges with their ground state (8 atoms, 128 k-points, further k-points of its own for the field's response): 9 s on 4 vCPUs (Intel Xeon 6975P-C).", "phonopy, phonon spectrum and thermal properties from given force constants (8 atoms): 4 s on 4 vCPUs (AMD EPYC).", "phonopy, phonon density of states from given force constants (8 atoms): 3 s on 4 vCPUs (AMD EPYC).", "phonopy, phonon dispersion from given force constants (8 atoms): 2 s on 4 vCPUs (AMD EPYC).", "Together these used 2.7 vCPU-hours."]}}